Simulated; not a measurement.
{"film": "borophosphosilicate glass with three B and two P to 14 Si", "gas": "Xe", "method": "Plane-wave PAW DFT in VASP 6.6.1, at Γ, in fixed periodic cells with one neutral molecule or atom of the gas. The learned potential PET-MAD-S 1.6, with D3, proposed the sites and paths, and chose the optimiser's steps. Any structure here was then relaxed on r²SCAN+rVV10's own forces, with a cutoff of 400 eV and VASP's standard PAW datasets for most non-metals. Those settings also gave the vibrations, and leave multiple bonds such as N₂'s about 1% too long. Energies are single points at those structures, with more accurate datasets and a cutoff of 600 eV, in r²SCAN+rVV10, rev-vdW-DF2, PBE0-D3(BJ) and r²SCAN. The last lacks long-range dispersion, and any of them may prefer another site or path than the first's. Spin is assumed to be absent. Energies have no zero-point or thermal term, unless they say so.", "cells": "The film is modelled by 5 periodic cells, with no surface, which were chosen from 12 for a low energy and a wide gap. Each was built from chosen groups, with no dangling bond, by Wooten, Winer and Weaire's bond switching on our own rough springs, at a chosen 2.18 g/cm³, so its chemistry is assumed, and a deposited film has more defects. The learned potential PET-MAD-S 1.6 then relaxed each, with or without a brief anneal, and kept whichever of 40 or more local disturbances lowered it, and r²SCAN+rVV10 relaxed it to zero stress. This case tried 5 of them, with their atoms relaxed again in VASP.", "check_against_measurements": "This case has no verdict of its own. r²SCAN+rVV10's medians, with zero-point energy, were compared with measurements by marks that were set beforehand. For He, Ne, H₂, O₂, Ar and N₂ in plain, melt-quenched amorphous SiO₂ they're 0.07 eV from silica glass's heats of solution on average, and five bind too strongly. That passes the mark of 0.1 eV, but is 64% of their mean size, so it shows little more than that they're small. SiO₂ of ordinary density that was built by bond switching does the same.", "known_errors": "These are in r²SCAN+rVV10, with percentages of the values' mean size. A case's cells scatter by 0.12 eV (33%) on average, as a standard deviation, so a median of five is itself rough. In cells of 22 films, nearly all of light elements, eight k-points, relaxing at the final settings, or single points in a second code (our DFT code) each moved the value by at most 0.006 eV (under 2%) on average, as did eight copies of the cell with one molecule, in the learned potential. A harder search from another seed found a site more than 0.05 eV lower in 1 of 30 cells, by 0.38 eV (57% of that one).", "film_alone": {"atoms_in_a_cell": {"Si": 28, "B": 6, "P": 4, "O": 75}, "density_g_per_cm3": 2.26, "median_gap_at_Γ_eV": {"r²SCAN+rVV10": 5.76, "rev-vdW-DF2": 5.02, "PBE0-D3(BJ)": 7.77, "r²SCAN": 5.89}}, "definitions": "A cell's energy of solution is that of moving one molecule or atom from the vacuum to the lowest site found in that cell, and is negative where it binds. The gas has to stay whole, with no new covalent bond, though it may bind to a metal's ion, and H₂O, NH₃, HF and H₂ to any cation. The potential relaxed it from dozens of starts in each cell, and r²SCAN+rVV10 from the lowest few of those. A real film also has rare sites that cells so small lack, which could hold the first of a gas more tightly. The gas's vibrations are harmonic, with the film held. One whose force constant is negative or under 0.05 eV/Å² is listed as soft, and is raised to that wherever it's used. The film's strain energy is that of its atoms as they stand, with the gas taken away, minus the relaxed film's. Two of the film's atoms count as bonded up to 0.33 Å beyond their covalent radii's sum, but not a metal to a metal, Si or Ge, nor two cations that only share an edge. A bond is listed as broken or made only if their distance also changes by more than 0.5 Å.", "cells_with_a_value": 5, "median_energy_of_solution_eV": {"r²SCAN+rVV10": -0.13, "rev-vdW-DF2": -0.04, "PBE0-D3(BJ)": -0.13, "r²SCAN": 0.24}, "methods_with_dispersion_agree": {"on_the_sign": true, "spread_eV": 0.09, "as_a_percent_of_r²SCAN+rVV10's": 69}, "r²SCAN+rVV10's_median_with_the_gas's_zero-point_energy_eV": -0.12, "by_cell": {"cell 1": {"energy_above_the_free_gas_eV": {"r²SCAN+rVV10": -0.02, "rev-vdW-DF2": 0.05, "PBE0-D3(BJ)": -0.03, "r²SCAN": 0.37}, "r²SCAN+rVV10": {"zero-point_energy_above_the_free_gas's_eV": 0.01, "gas's_wavenumbers_per_cm": [50, 70, 80], "nearest_contacts_Å": "Xe···O 3.22, Xe···O 3.28, Xe···O 3.29, Xe···O 3.31, Xe···O 3.31, Xe···O 3.31", "gas's_Bader_charge": 0.05, "from_its_centre_to_the_untouched_film's_nearest_atom_Å": 2.86, "film's_largest_move_Å": "O 1.14", "film's_strain_energy_eV": 0.16, "part_of_that_which_stays_once_the_film_is_relaxed_without_the_gas_eV": 0.04, "film's_bonds_changed": "none", "film's_atoms_within_4_Å_of_that_centre": "O 1.92 -2.56 -0.41; O 2.13 2.31 0.96; O -2.14 -0.51 -2.44; O 1.52 2.53 -1.49; O -3.31 0.17 -0.07; O -0.81 1.03 3.04; O -0.35 -3.48 -0.05; O 1.76 0.69 3.06; O 0.41 -2.91 -2.27; O 3.64 -0.51 -0.93; P 1.98 3.22 -0.30; P 0.90 -3.60 -0.98; O -0.13 0.59 -3.79; Si 0.39 0.28 3.81; Si -3.53 -0.31 -1.62; P -3.63 0.15 1.46; O -3.10 -0.96 2.23; O 2.26 -2.17 2.45"}}, "cell 2": {"energy_above_the_free_gas_eV": {"r²SCAN+rVV10": -0.26, "rev-vdW-DF2": -0.22, "PBE0-D3(BJ)": -0.27, "r²SCAN": 0.1}, "r²SCAN+rVV10": {"zero-point_energy_above_the_free_gas's_eV": 0.01, "gas's_wavenumbers_per_cm": [30, 40, 80], "nearest_contacts_Å": "Xe···O 3.24, Xe···O 3.41, Xe···O 3.43, Xe···O 3.47, Xe···O 3.52, Xe···O 3.62", "gas's_Bader_charge": 0.04, "from_its_centre_to_the_untouched_film's_nearest_atom_Å": 2.97, "film's_largest_move_Å": "O 0.27", "film's_strain_energy_eV": 0.05, "film's_bonds_changed": "none", "film's_atoms_within_4_Å_of_that_centre": "O -0.29 -2.10 2.45; O 0.46 1.92 -2.78; O -0.56 3.30 -0.73; O 3.05 -1.33 0.98; O 0.05 -0.99 -3.38; O -2.25 0.34 -2.81; B 1.78 2.03 -2.45; O -0.15 3.16 1.85; B 0.34 -1.41 3.42; O 1.68 -1.21 3.28; O -2.76 -2.20 1.66; Si -0.56 3.12 -2.32; Si -1.44 -3.08 1.97; O -0.86 -3.83 0.64"}}, "cell 3": {"energy_above_the_free_gas_eV": {"r²SCAN+rVV10": -0.13, "rev-vdW-DF2": -0.04, "PBE0-D3(BJ)": -0.13, "r²SCAN": 0.26}, "r²SCAN+rVV10": {"zero-point_energy_above_the_free_gas's_eV": 0.01, "gas's_wavenumbers_per_cm": [30, 50, 80], "nearest_contacts_Å": "Xe···O 3.20, Xe···O 3.20, Xe···O 3.26, Xe···O 3.40, Xe···O 3.45, Xe···O 3.50", "gas's_Bader_charge": 0.05, "from_its_centre_to_the_untouched_film's_nearest_atom_Å": 2.95, "film's_largest_move_Å": "O 0.26", "film's_strain_energy_eV": 0.08, "film's_bonds_changed": "none", "film's_atoms_within_4_Å_of_that_centre": "O -2.06 0.52 2.39; O 1.76 -2.67 -0.09; O -1.90 2.11 -1.60; O 0.43 -2.62 -2.13; O 2.31 1.28 -2.23; O 2.75 1.25 1.77; O -1.60 2.91 1.36; P 1.92 -2.58 -1.65; Si -2.74 1.84 1.74; O 2.73 -1.47 -2.13; O 0.69 2.65 2.59; O -3.54 1.49 0.38; O 0.46 0.38 -3.85; O 3.94 0.55 -0.14"}}, "cell 4": {"energy_above_the_free_gas_eV": {"r²SCAN+rVV10": -0.16, "rev-vdW-DF2": -0.07, "PBE0-D3(BJ)": -0.15, "r²SCAN": 0.19}, "r²SCAN+rVV10": {"zero-point_energy_above_the_free_gas's_eV": 0.01, "gas's_wavenumbers_per_cm": [30, 50, 80], "nearest_contacts_Å": "Xe···O 3.18, Xe···O 3.28, Xe···O 3.35, Xe···O 3.49, Xe···O 3.51, Xe···O 3.57", "gas's_Bader_charge": 0.04, "from_its_centre_to_the_untouched_film's_nearest_atom_Å": 2.95, "film's_largest_move_Å": "O 0.26", "film's_strain_energy_eV": 0.07, "film's_bonds_changed": "none", "film's_atoms_within_4_Å_of_that_centre": "O -0.03 2.14 -2.35; O 1.66 -1.46 2.42; O -1.18 -3.06 -0.69; O -1.24 1.79 2.72; O -0.63 -0.75 3.37; O 2.42 1.46 -2.18; O -2.00 -2.61 1.70; P 1.48 2.57 -2.22; O -2.61 1.70 -2.05; O -3.25 -1.44 -1.18; P -1.28 -3.49 0.80; B -1.81 2.76 1.94; Si -1.73 0.41 3.44; O 1.49 3.52 -0.98; O 0.24 -3.77 1.11; Si -2.37 -2.65 -1.74"}}, "cell 5": {"energy_above_the_free_gas_eV": {"r²SCAN+rVV10": -0.13, "rev-vdW-DF2": -0.02, "PBE0-D3(BJ)": -0.12, "r²SCAN": 0.24}, "r²SCAN+rVV10": {"zero-point_energy_above_the_free_gas's_eV": 0.01, "gas's_wavenumbers_per_cm": [40, 60, 80], "nearest_contacts_Å": "Xe···O 3.29, Xe···O 3.32, Xe···O 3.35, Xe···O 3.35, Xe···O 3.44, Xe···O 3.44", "gas's_Bader_charge": 0.05, "from_its_centre_to_the_untouched_film's_nearest_atom_Å": 3.08, "film's_largest_move_Å": "O 0.21", "film's_strain_energy_eV": 0.05, "film's_bonds_changed": "none", "film's_atoms_within_4_Å_of_that_centre": "O 1.89 1.67 -2.11; O -0.37 -1.10 3.11; O -2.40 -2.25 0.62; O 2.61 -2.06 0.45; O -3.37 -0.37 -0.58; O -2.30 0.60 2.48; O 3.25 -0.05 -1.17; B 2.57 0.51 -2.26; O -0.25 3.12 -1.52; O 0.50 3.37 0.98; O -2.08 -2.10 -1.95; P -2.95 -1.87 -0.82; Si 0.57 2.40 -2.71; O -0.41 1.34 -3.44; O 1.06 2.16 2.87; Si 3.46 -1.64 -0.89; B -2.69 1.87 2.23; Si -1.48 -0.07 3.70"}}}, "run_times": ["r²SCAN+rVV10 relaxation and vibrations of the free gas, in VASP (1 atoms): 48 s on 16 vCPUs (AMD EPYC).", "single points in r²SCAN+rVV10, then rev-vdW-DF2, then r²SCAN, then PBE0-D3(BJ), in VASP, 18 runs (1 to 114 atoms): 169 to 1,888 s each on 16 vCPUs (AMD EPYC, Intel Xeon).", "r²SCAN+rVV10 relaxation of the film alone, in VASP, 13 runs (113 atoms): 315 to 3,378 s each on 16 vCPUs (AMD EPYC, Intel Xeon).", "the search for sites and paths with the learned potential PET-MAD-S 1.6, 5 runs (114 atoms): 2,487 to 6,416 s each on 16 vCPUs (AMD EPYC).", "r²SCAN+rVV10 relaxation of the gas at a site, in VASP, 13 runs (114 atoms): 174 to 585 s each on 16 vCPUs (AMD EPYC, Intel Xeon).", "r²SCAN+rVV10 search for the saddle at a top, in VASP, 18 runs (114 atoms): 356 to 4,388 s each on 16 vCPUs (AMD EPYC, Intel Xeon).", "r²SCAN+rVV10 relaxations from both sides of the highest top, in VASP, 5 runs (114 atoms): 1,156 to 1,698 s each on 16 vCPUs (AMD EPYC, Intel Xeon).", "single points in r²SCAN+rVV10, in VASP, 10 runs (113 atoms): 248 to 544 s each on 16 vCPUs (AMD EPYC, Intel Xeon).", "r²SCAN+rVV10 vibrations of the gas in the held film, in VASP, 10 runs (114 atoms): 344 to 935 s each on 16 vCPUs (AMD EPYC, Intel Xeon)."]}